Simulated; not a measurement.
{"formula": "KAcTe2", "space_group": "R-3m", "property": "spin–orbit splittings at the band edges", "method": {"name": "r²SCAN with spin–orbit coupling", "program": "dft", "known_error": "In our tests on 11 semiconductors with no atom heavier than tellurium, r²SCAN's split-off energies were typically 5% under the measured ones (in Carrier and Wei, arXiv:cond-mat/0403409), while its gaps are usually too narrow, and its spin splittings have had only one test against measurement (Sakano et al., arXiv:1205.3005)."}, "notes": ["The bands, and so the gap, were made self-consistent with spin–orbit coupling, with no atom moved.", "The crystal has an inversion, which with time reversal keeps every level twofold, so no band's spins are split.", "Coordinates of k are in the reciprocal axes of the conventional cell.", "The remaining notes are on the crystal's structure and ground state.", "The gap in r²SCAN+rVV10 is typically 20 to 30% too narrow, by our tests.", "With spin–orbit coupling a gap in r²SCAN+rVV10 is usually too narrow, so it needn't be nearer the real one than the gap without."], "values": {"r²SCAN_gap_without_the_coupling_eV": 2.2, "r²SCAN_gap_with_the_coupling_eV": 1.93, "valence_top_at": "Γ", "conduction_bottom_at": "zone-boundary point k = (0, 0.5, 1)", "valence_split_off_energy_eV": 0.86, "valence_spin_splitting_meV": 0, "valence_spin_splitting_coefficient_α_eV_Å": 0, "conduction_spin_splitting_meV": 0, "conduction_spin_splitting_coefficient_α_eV_Å": 0}, "structure": {"cell": {"a": 4.819, "c": 24.303}, "sites": [["K", "3a", 0, 0, 0], ["Ac", "3b", 0, 0, 0.5], ["Te", "6c", 0, 0, 0.2426]], "relaxed_in": "r²SCAN+rVV10", "starting_structure": "a calculated one from the Alexandria database"}, "ground_state": {"method": "r²SCAN+rVV10", "program": "dft", "energy_above_hull_meV_per_atom": 0, "magnetic_order": "none"}, "notes_on_the_results": {"notes": ["Without the coupling, the valence edge at Γ has three levels within 123 meV. With it, the second pair of levels there lies 110 meV lower than the first, and the third 918 meV lower. That fits one threefold level which the crystal field has split, with a split-off energy of 857 meV, though the levels' orbitals weren't examined.", "Without the coupling, the conduction edge isn't a threefold level that lies clear of the other bands, so it gets no split-off energy."]}, "run_times": {"this_property": ["r²SCAN single point, 2 runs (4 atoms): 4 s (64 k-points) and 7 s (256 k-points) on 4 vCPUs (AMD EPYC).", "r²SCAN single point with band energies, 2 runs (4 atoms, 64 k-points): 5 s (bands at 13 k-points) and 7 s (bands at 48 k-points) on 4 vCPUs (AMD EPYC).", "r²SCAN+SOC single point with band energies (4 atoms, 64 k-points, with a search for the band edges over many further k-points): 37 s on 16 vCPUs (AMD EPYC).", "Together these used 11 vCPU-minutes."]}}